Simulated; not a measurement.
{"formula": "Cu2CoF6", "space_group": "C2/m", "property": "electric field gradients and quadrupole couplings", "method": {"name": "r²SCAN+U (U = 3 eV on Cu and 2.3 eV on Co)", "program": "dft", "known_error": "In our tests on 74 crystals, none a known magnet or with a U, 83 quadrupole couplings lay typically 10% from the measured ones, but small ones can be far off, and in four salts with nearly degenerate d orbitals Fe's Mössbauer splittings were mostly 1.6 to 3 times too large."}, "notes": ["The gradients are for atoms at rest. Vzz is the tensor's principal value of largest size. A coupling is the size of eQVzz/h, for the isotope's tabulated quadrupole moment Q (Stone, IAEA, INDC(NDS)-0833, 2021). A site's number counts its element's sites in the structure's order.", "The gradients are those of the magnetic state, whose order, uneven filling of the orbitals or slight distortion can give a site a gradient or an asymmetry that the structure's symmetry forbids. Where it makes a site's atoms differ, the largest is given. An NQR line leaves out the hyperfine field of that order, which would split it.", "The remaining notes are on the crystal's structure and ground state.", "In our tests on five chlorides and bromides, the gap in r²SCAN with a U was up to 1.5 eV too narrow. We have tested no fluoride, whose gap may be several eV too narrow.", "r²SCAN+U can choose the wrong magnetic order, or give one to a crystal that really has none.", "Where Cu is beyond divalent, the gap and the moments can be false: r²SCAN with a U gave both to LaCuO₃, whose films are paramagnetic metals (Wang et al., arXiv:2504.07369, 2025)."], "caution": "The crystal's structure or ground state is in some doubt; see the notes after the results.", "structure": {"cell": {"a": 10.475, "b": 3.702, "c": 6.593, "beta": 122}, "sites": [["Cu", "4i", 0.1793, 0, 0.6262], ["Co", "2a", 0, 0, 0], ["F", "4i", -0.0041, 0, 0.6968], ["F", "4i", 0.2953, 0, 0.3846], ["F", "4i", 0.3652, 0, 0.9243]], "relaxed_in": "r²SCAN+U (U = 3 eV on Cu and 2.3 eV on Co)", "starting_structure": "a calculated one from the Alexandria database"}, "values": {"sites": {"Cu": {"Vzz_1e21_V_per_m2": -22.4, "asymmetry": 0.09, "Vzz_axis": "at 81° to its shortest bond (to F)", "isotope": "63Cu", "quadrupole_coupling_size_MHz": 119, "highest_NQR_line_MHz": 59.5}, "Co": {"Vzz_1e21_V_per_m2": 8.09, "asymmetry": 0.16, "isotope": "59Co", "quadrupole_coupling_size_MHz": 82.2, "highest_NQR_line_MHz": 17.6}, "F1": {"Vzz_1e21_V_per_m2": -9.66, "asymmetry": 0.79}, "F2": {"Vzz_1e21_V_per_m2": 12.8, "asymmetry": 0.26}, "F3": {"Vzz_1e21_V_per_m2": -7.65, "asymmetry": 0.62}}}, "ground_state": {"method": "r²SCAN+U", "program": "dft", "energy_above_hull_meV_per_atom": 70, "magnetic_order": "antiferromagnetic"}, "notes_on_the_results": {"notes": ["By Löwdin's projections, Cu's d orbitals hold 9.16 electrons, and dxy + dx²−y² − (dxz + dyz)/2 − dz² is −0.77, with z along the axis of Vzz. These counts move charge from anions to cations, so they compare only between sites with like neighbours, and to about 0.03 electron. A positive imbalance makes Vzz more positive, but uneven p orbitals, which aren't counted, often outweigh it.", "The remaining notes are on the crystal's structure and ground state.", "In its magnetic order, a distortion shifts atoms by up to 0.01 Å, which is averaged out in the structure that is given.", "The electrons with a U may settle in several states, and this is the lowest that a search found in this cell."]}, "run_times": {"this_property": ["r²SCAN+U single point with electric field gradients (18 atoms, 200 k-points, spin-polarised): 32 s on 16 vCPUs (AMD EPYC).", "r²SCAN+U single point (18 atoms, 200 k-points, spin-polarised): 44 s on 16 vCPUs (AMD EPYC).", "Together these used 20 vCPU-minutes."]}}